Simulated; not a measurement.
{"fragment": "SiHI2", "formula": "SiHI2", "covered_by": "F*, 16 in the cell, or 10.1 a nm²", "face": "PtSi(011)", "about": "Part of a network of reactions for the thermal atomic layer deposition of PtSi on itself. The slab was cut from the crystal at rev-vdW-DF2's lattice (a = 5.657, b = 3.626, c = 5.967 Å), and is 8.2 Å thick, with its lowest 50% of atoms held and Si outermost. In rev-vdW-DF2 it had the lowest surface energy of 37 endings of 9 low-index faces that aren't polar, each in its smallest cell, at chemical potentials midway between those of the film's equilibria with its two neighbouring solids. In rev-vdW-DF2's tests of this slab with Cl, CO and an adatom, a finer k-mesh than the energies' moved an energy of adsorption by up to 0.02 eV (1.4%), and more held layers by 0.11 eV (9.7%), where the percentages are of those energies' mean size.", "method": "Plane-wave PAW DFT in our DFT code. rev-vdW-DF2 made the structures and vibrations, from starts that learned potentials proposed, and r²SCAN+rVV10, optB88-vdW and RPBE are single points on those structures. optB88-vdW is close kin to rev-vdW-DF2, so their agreement shows little. RPBE has no dispersion, so it binds large fragments too weakly, to the slab and to each other. A star marks what is adsorbed. Energies are electronic, with no zero-point energy unless they say so. PET-MAD ran with D3 dispersion. The slab is Pt48Si48, with its lowest 48 atoms held, in a cell of 1.58 nm² by 25 Å, with a dipole correction. Its k-mesh is 2×2 shifted for structures and 2×2 shifted for energies, which are extrapolated from a Gaussian smearing of 0.2 eV. Each energy had a search for lower electronic states. rev-vdW-DF2's also tested for a magnet, and the other methods have spin only where it found one. In a bond or a structure the slab's atoms are marked (s) and the layer's (l), and z is from the slab's highest atom under the layer alone. Atoms count as bonded within 1.22 times the sum of their covalent radii plus 0.1 Å, and hollows of different stacking aren't told apart. Wavenumbers are with the slab held still, so by the reduced mass the stretch of a bond to one of its atoms is too low, by up to about half where that atom is much the lighter. The layer is held still too, so the stretch of a heavy atom's bond to one of its light atoms can be several times too low. The layer's copies are spectators, and whatever the equation names is added to them. Every structure has that same count, which stay whole on the slab but are arranged anew, and its energy is taken against the layer alone, as its own search arranged it, which needn't be the lowest way. What is added can squeeze the spectators into the rest of a small cell, which can cost more than on a wide face at this coverage. Only a metal atom that is added, bare or in a complex, may bond to spectators, and not if one of its ligands is their like. Any other bond to one counts as another species, and so as another step. Whether such a layer would form, or last at a process's temperature, isn't tested here.", "the_layer_alone_in_rev-vdW-DF2": {"copies_by_their_bonds": {"F to 1 Si": 16}, "it_rebuilds_the_face": "It moves atoms of the slab by up to about 1.5 Å."}, "known_errors": ["Against 9 binding energies of H, O and small molecules on Ru, Rh and Ir, derived from measurements, the mean absolute error was 0.33 eV (29% of the mean size) in rev-vdW-DF2, 0.49 (43%) in r²SCAN+rVV10, 0.33 (29%) in optB88-vdW and 0.29 (25%) in RPBE. In rev-vdW-DF2, all of them were too strong. RPBE's error is mostly that of NH₃ and two alkanes, which it binds too weakly or not at all. In rev-vdW-DF2, 7 differences between them of over 0.2 eV (0.61 on average) were 25% off, and 100% had the right sign. So rev-vdW-DF2 missed our pass mark (0.2 eV and 25%, with differences under 50% off and 85% right in sign). Trends between faces are barely tested. No measured case had a halogen, a precursor or a large ligand, or was on Mo or a compound.", "That check is of clean faces. Among spectators only two values were checked, water's binding among O on Ru and CO's barrier to burning among O on Rh (with 0.44 of a layer, against the measured 0.5), and the mean absolute error was 0.18 eV (20% of the mean size) in rev-vdW-DF2, 0.33 (37%) in r²SCAN+rVV10, 0.18 (21%) in optB88-vdW and 0.27 (30%) in RPBE. These are too few for a pass.", "A lower arrangement may exist. A fragment that is no step's reactant has seldom had such a start.", "Of 161 random states and tops on covered faces, a search twice as long from another seed found one lower by over 0.1 eV for 29 (18%), by 1.12 eV at most, and only a higher one for 25. It found one for 1 of the 2 that had none.", "In 14 random cases with no spin in the narrower cells, VASP's r²SCAN+rVV10 gave the saddles' heights over their two ends within 0.008 eV of this program's on average (1.0% of their mean size), and 0.04 eV at worst."], "search": "The learned potential PET-MAD relaxed 120 starts, and then 64 changes to the lowest. Some were set aside, as one of the slab's atoms left its site (47 starts); a spectator rose out of contact with the slab (27 starts); it bonded to a spectator (8 starts); it broke up (1 start). Another learned potential relaxed the lowest again. DFT relaxed 3 of the proposed structures.", "reaction": "2 HI(g) + SiH4(g) → SiHI2* + 2.5 H2(g)", "its_energy_eV": {"clean": {"rev-vdW-DF2": -2.64, "r²SCAN+rVV10": -2.86, "optB88-vdW": -2.72, "RPBE": -1.85}}, "in_rev-vdW-DF2": {"bonded": "Si to 1 Si", "bonded_on_the_clean_face": "Si to 1 Si", "bonds_to_the_slab_Å": {"Si2–Si(s)": [2.43]}, "own_bonds_Å": {"I1–Si2": 2.44, "Si2–H3": 1.49, "Si2–I4": 2.45}, "bader_charge_e": 0.3, "bader_charges_e": {"I1": -0.41, "Si2": 1.68, "H3": -0.58, "I4": -0.39}, "work_function_eV": {"the_layer_alone": 6.65, "with_it": 6.32}, "wavenumbers_cm-1": "24 36 44 52 59 96 228 343 395 630 739 2165", "to_the_nearest_spectators_Å": ["Si2–F(l) 2.88", "I1–F(l) 3.28", "I4–F(l) 3.43"], "structure_Å": "I1 0.00 0.00 2.91; Si2 2.12 -0.42 1.78; H3 2.40 -1.87 1.95; I4 3.90 0.96 2.73; Si(s) 2.14 0.03 -0.61; F(l) 4.48 -1.56 0.57; F(l) -0.93 2.18 0.64; F(l) 4.76 3.79 0.99"}, "doubts": ["Some of these results are doubtful; see the notes after them."], "notes_on_the_results": {"doubts": ["SiHI2*, with the layer, moves an atom of the slab by about 2.03 Å, so it doesn't simply lie on the face as that was cut.", "In rev-vdW-DF2 1 of 3 starts of SiHI2* didn't stay as they were. The lowest of those moved an atom of the surface by 2.1 Å, 0.42 eV below the given state, which may be short-lived."]}, "run_times": ["a search for a fragment's layers with the learned potential PET-MAD (120 atoms): 4,439 s on 16 vCPUs (AMD EPYC).", "anneals by molecular dynamics, and relaxations with a learned potential, and not DFT (112 atoms): 102 s on one shared H100.", "relaxations with a learned potential, and not DFT, 2 runs (112 to 116 atoms): 1 to 2 s each on one shared H100.", "rev-vdW-DF2 relaxation of a slab in our DFT code, 8 runs (112 to 116 atoms): 104 to 356 s each on 16 vCPUs (AMD EPYC, Intel Xeon).", "rev-vdW-DF2 single point on a slab in our DFT code, with a search for lower electronic states, 5 runs (112 to 116 atoms): 43 to 1,358 s each on 16 vCPUs (AMD EPYC, Intel Xeon).", "a search for a fragment's poses with the learned potential PET-MAD (100 atoms): 682 s on 16 vCPUs (AMD EPYC).", "a search for a fragment's poses among spectators with the learned potential PET-MAD (116 atoms): 1,461 s on 16 vCPUs (AMD EPYC).", "r²SCAN+rVV10 single point on a slab in our DFT code, with a search for lower electronic states, 3 runs (112 to 116 atoms): 299 to 386 s each on 16 vCPUs (AMD EPYC, Intel Xeon).", "optB88-vdW single point on a slab in our DFT code, with a search for lower electronic states, 3 runs (112 to 116 atoms): 46 to 70 s each on 16 vCPUs (AMD EPYC, Intel Xeon).", "RPBE single point on a slab in our DFT code, with a search for lower electronic states, 3 runs (112 to 116 atoms): 28 to 96 s each on 16 vCPUs (AMD EPYC, Intel Xeon).", "rev-vdW-DF2 force constants of an adsorbate by finite differences in our DFT code (116 atoms): 787 s on 16 vCPUs (Intel Xeon)."]}